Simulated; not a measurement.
{"formula": "La2CuGe3", "space_group": "P-6m2", "property": "plasma frequency and Fermi velocity", "method": {"name": "r²SCAN", "program": "The DFT code and BoltzTraP2 26.3.1", "known_error": "In our tests on 28 metals, its plasma frequencies missed the measured ones by 13% in the median and were mostly too high, most of all in the magnets Fe and FeSn, at 1.7 and 2.6 times the measured."}, "notes": ["BoltzTraP2 interpolated the bands from 2028 irreducible k-points. The sums over the Fermi surface are at 300 K, without spin–orbit coupling. The plasma frequency is Drude's, unscreened. All electrons are taken to have one mean free path λ, which isn't calculated. Correlations that make electrons heavier are left out."], "values": {"plasma_frequency_eV": 3.67, "rms_fermi_velocity_1e5_m_per_s": 5.68, "resistivity_times_mean_free_path_1e-16_ohm_m2": 22.7, "lowest_plasma_frequency_eV": 1.34, "highest_plasma_frequency_eV": 4.4, "resistivity_times_mean_free_path_along_best_axis_1e-16_ohm_m2": 16.1, "resistivity_times_mean_free_path_along_worst_axis_1e-16_ohm_m2": 124}, "structure": {"cell": {"a": 4.305, "c": 8.569}, "sites": [["La", "2g", 0, 0, 0.2409], ["Cu", "1c", "1/3", "2/3", 0], ["Ge", "1d", "1/3", "2/3", 0.5], ["Ge", "1e", "2/3", "1/3", 0], ["Ge", "1f", "2/3", "1/3", 0.5]], "relaxed_in": "r²SCAN", "starting_structure": "a calculated one, made by putting other elements into a structure from the Materials Project or the Crystallography Open Database and relaxing it with the learned potential PET-OMat"}, "ground_state": {"method": "r²SCAN", "program": "dft", "energy_above_hull_meV_per_atom": 72, "magnetic_order": "none"}, "notes_on_the_results": {"notes": ["The plasma frequency is 4.40 eV in the ab plane and 1.34 along c, with a root mean square of 3.67. On their own k-mesh, these sums have 0.37 states per eV and atom at the Fermi level.", "The resistivity times λ is 16.1 × 10⁻¹⁶ Ω m² in the ab plane and 124 along c, with a harmonic mean of 22.7.", "The remaining notes are on the crystal's structure and ground state.", "The crystal lies 72 meV per atom above another structure of this formula, one from Alexandria in space group Fmmm."]}, "run_times": {"this_property": ["r²SCAN single point with band energies, 2 runs (6 atoms, 405 k-points): 19 s (bands at 64 k-points) and 26 s (bands at 135 k-points) on 4 vCPUs (Intel Xeon).", "r²SCAN single point with band energies, 7 runs (6 atoms, 405 k-points): from 10 s (bands at 288 k-points) to 41 s (bands at 2,028 k-points) on 16 vCPUs, summing to 2.2 min.", "BoltzTraP2, band interpolation and Boltzmann transport, 5 runs (6 atoms, 5 bands): from 5 s (64 irreducible k-points) to 33 s (2,028 irreducible k-points) on 4 vCPUs (Intel Xeon), summing to 58 s.", "Together these used 42 vCPU-minutes."]}}